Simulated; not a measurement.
{"formula": "Mg3Zn2In", "space_group": "P4/mmm", "property": "relaxed structure and formation energy", "method": {"name": "r²SCAN", "program": "dft", "known_error": "On alloys and other crystals with few anions or none in our tests, it missed measured formation enthalpies by 0.05 eV per atom and volumes by 1.5% on average. Its competing phases and elements may have used any of our builds. Put on one zero, their energies agreed within 0.13 meV per atom in nine of ten, but about one magnetic run in fifty ended in another state."}, "notes": ["A learned potential took the relaxation's first steps, and DFT finished it. No distortion of lower symmetry was looked for, except any that an order of spins or orbitals brings, so the crystal may be unstable against one.", "The hull is built from a list of measured and predicted phases of these elements, in the same method. Most of those were relaxed by a learned potential and then loosely by DFT, which in a few left the potential's cell as it was.", "The states at the Fermi level are averaged over about 0.1 eV.", "A label such as Mg1 counts that element's sites, in the structure's order.", "The formation energy is relative to hcp Mg, hcp Zn and tetragonal In.", "Our list of phases has no other structure of this formula, so none was compared."], "values": {"formation_energy_eV_per_atom": -0.083, "energy_above_hull_meV_per_atom": 64, "cohesive_energy_eV_per_atom": 1.83, "band_gap_eV": 0.0, "states_at_fermi_level_per_eV_per_atom": 0.33, "unenhanced_sommerfeld_coefficient_mJ_per_K2_per_mol_of_atoms": 0.77, "density_g_per_cm3": 4.59, "volume_Å3_per_atom": 19.21, "magnetic_order": "none", "dimensions_of_bonding": 3, "is_polar": false, "nearest_neighbours_Å": {"Mg–Zn": 2.82, "Mg–In": 3.17}, "neighbours": {"Mg1": "8 Zn at 2.82 Å and 6 Mg (4 at 3.23 and 2 at 3.33 Å)", "Mg2": "4 Zn at 2.84 Å, 4 In at 3.17 Å and 5 Mg (4 at 3.23 and 1 at 3.33 Å)", "Zn": "8 Mg (4 at 2.82 and 4 at 2.84 Å) and 5 Zn (4 at 3.23 and 1 at 3.29 Å)", "In": "8 Mg at 3.17 Å and 4 In at 3.23 Å [cuboctahedron]"}, "shortest_distances_of_other_pairs_Å": {"Zn–In": 3.88}, "lowest_mixture_of_other_formulas": [{"formula": "Mg2In", "space_group": "P-62m", "share_of_atoms": 0.5, "formation_energy_eV_per_atom": -0.13, "structure_is_from": "the Materials Project"}, {"formula": "MgZn2", "space_group": "P6_3/mmc", "share_of_atoms": 0.5, "formation_energy_eV_per_atom": -0.165, "structure_is_from": "the Materials Project"}], "energy_above_that_mixture_meV_per_atom": 64}, "structure": {"cell": {"a": 3.231, "c": 11.045}, "sites": [["Mg", "1a", 0, 0, 0], ["Mg", "2g", 0, 0, 0.3016], ["Zn", "2h", 0.5, 0.5, 0.1491], ["In", "1d", 0.5, 0.5, 0.5]], "relaxed_in": "r²SCAN", "before_relaxation": {"source": "a calculated one from the Alexandria database", "space_group": "P4/mmm", "cell": {"a": 3.197, "c": 11.722}, "sites": [["Mg", "1a", 0, 0, 0], ["Mg", "2g", 0, 0, 0.304], ["Zn", "2h", 0.5, 0.5, 0.1525], ["In", "1d", 0.5, 0.5, 0.5]]}}, "notes_on_the_results": {"notes": ["No lower state came from starting with parallel spins."]}, "run_times": {"relaxation_and_ground_state": ["The learned potential PET-MAD, first guess at the structure, which DFT may not use (6 atoms): 15 s on 4 vCPUs (AMD EPYC).", "r²SCAN single point, 5 runs (6 atoms): from 6 s (72 k-points, spin-polarised) to 10 s (256 k-points, spin-polarised, light settings) on 4 vCPUs (AMD EPYC), summing to 42 s.", "r²SCAN relaxation (6 atoms, 324 k-points, 5 steps): 11 s on 4 vCPUs (AMD EPYC).", "r²SCAN relaxation (6 atoms, 726 k-points, 4 steps): 7 s on 16 vCPUs (AMD EPYC).", "r²SCAN single point with band energies (6 atoms, 392 k-points, bands at 198 k-points): 15 s on 4 vCPUs (AMD EPYC).", "Together these used 7.4 vCPU-minutes."]}}